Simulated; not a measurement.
{"formula": "NaMg2InF8", "space_group": "Cmmm", "property": "effective masses", "method": {"name": "r²SCAN without spin–orbit coupling or phonons, as the bare bands' conductivity masses, averaged over each edge's carriers at 300 K", "program": "The DFT code and BoltzTraP2 26.3.1", "known_error": "We have no test on bands as narrow as its holes', whose masses depend strongly on the functional, and whose real carriers often hop as small polarons, while in our tests the electrons' masses of 12 semiconductors were 8% off HSE06's."}, "notes": ["A carrier's mass is the harmonic mean over directions.", "The distance to the next band is the least at one k-point, among the states within 0.1 eV of the edge.", "Values are capped at 50 mₑ. A heavier mass is only rough, and the interpolation's noise can make it far too light.", "Coordinates of k are in the reciprocal axes of the conventional cell.", "The remaining notes are on the crystal's structure and ground state.", "The gap of a halide in r²SCAN is typically 25 to 35% too narrow, by our tests."], "values": {"electron_mass_mₑ": 0.67, "electron_masses_by_direction_mₑ": {"along b": 0.62, "along a": 0.66, "along c": 0.73}, "electron_density_of_states_mass_mₑ": 0.66, "effective_density_of_conduction_states_at_300_K_per_cm3": 1.3e+19, "conduction_bottom_at": "Γ", "distance_to_the_next_conduction_band_eV": 4.29, "hole_mass_mₑ": 19, "hole_masses_by_direction_mₑ": {"along b": 8.6, "along a": 23, "along c": "over 50"}, "hole_density_of_states_mass_mₑ": 27, "effective_density_of_valence_states_at_300_K_per_cm3": 3.5e+21, "valence_top_at": "zone-boundary point k = (0, 0, 0.5)", "distance_to_the_next_valence_band_eV": 0.0}, "structure": {"cell": {"a": 6.805, "b": 6.86, "c": 6.364}, "sites": [["Na", "2a", 0, 0, 0], ["Mg", "4l", 0, 0.5, 0.2392], ["In", "2d", 0, 0, 0.5], ["F", "4i", 0, 0.3183, 0], ["F", "4j", 0, 0.3102, 0.5], ["F", "8o", 0.2113, 0, 0.2685]], "relaxed_in": "r²SCAN", "starting_structure": "a calculated one from the Alexandria database"}, "ground_state": {"method": "r²SCAN", "program": "dft", "energy_above_hull_meV_per_atom": 28, "magnetic_order": "none"}, "notes_on_the_results": {"notes": ["The valence band comes within 0.02 eV of its top at Γ too.", "Holes, whose edge lies at the zone-boundary point k = (0, 0, 0.5): 8.64 mₑ along b, 23.4 along a and 290 along c, with a harmonic mean of 18.5. Their band comes within 0.02 eV of that edge at Γ, where the gap counts as direct. Their density-of-states mass, with all bands and valleys, is 27.0 mₑ. At the edge's own wavevector, the next band lies 0.11 eV lower. Among the states within 0.1 eV of the edge, that vertical distance falls to zero."]}, "run_times": {"this_property": ["r²SCAN single point with band energies, 2 runs (12 atoms, 72 k-points): 13 s (bands at 75 k-points) and 14 s (bands at 105 k-points) on 4 vCPUs (Intel Xeon).", "r²SCAN single point with band energies, 3 runs (12 atoms, 72 k-points): from 10 s (bands at 272 k-points) to 12 s (bands at 320 k-points) on 16 vCPUs (Intel Xeon), summing to 33 s.", "BoltzTraP2, band interpolation and Boltzmann transport (12 atoms, 4 bands, 416 irreducible k-points): 6 s on 4 vCPUs (AMD EPYC).", "Together these used 11 vCPU-minutes."]}}